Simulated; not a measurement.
{"material": "Mg(0001) on YOF(0001) (rhombohedral oxyfluoride structure)", "family": "metal films on oxides and halides", "design": {"metal": "Mg(0001)", "substrate": "YOF(0001)"}, "interface": "Mg(0001) on YOF(0001) (rhombohedral oxyfluoride structure)", "metal_structure": "hcp", "model": "A clean film on a clean face, at 0 K. It is strained to a common cell with at least six of its atoms to a layer, and never to a smaller one or a multiple of that, even where the two lattices match, so it usually meets the face at many different sites. The work of adhesion is the work to part them, or twice the metal's surface energy if that is less. The contact angle follows from it by the Young–Dupré equation.", "method": "r²SCAN+rVV10 with PAW at 450 eV, in the DFT code. The learned potential PET-MAD searched for the face's reconstruction and the film's placing, and DFT relaxed the lowest that it found, with the ceramic's lower half held and the film's outer layers rigid. There is no dipole correction. Each material's crystal and surface energy, and an insulator's band edges, were calculated once beforehand, and aren't among this design's timed runs.", "check_against_measurements": {"summary": "The work of adhesion was compared with published wetting, mostly read at second hand (Harding 1970, Ogino 1973, Li 1992, Gladkikh 2015, and others). Nearly all is of liquid drops, whose works were divided by 0.78, the median ratio of the liquids' measured tensions to the calculated surface energies. On 46 pairs, changes were 0.73 J/m² off, against 0.84 for predicting none, but changes of substrate alone were no better than predicting none, and Fe, Co and Ni on silica came out about 1 J/m² too low. So the least change is supported only for a change of metal. A single contact angle, fitted to all pairs, does better, at 0.60. Pairs that reacted in the laboratory were left out, though some are allowed here, such as Ti on MgO. The angle was not scored, and the height and the barrier are unchecked. Three pairs that were found later, on Y₂O₃ and BaTiO₃, were missed by 0.4 to 0.6 J/m², and leave those figures nearly as they are. Only 16 of the listed crystals were compared, so the rest are unchecked, as are films of Sb, Bi and compounds.", "properties": {"work of adhesion": {"bar": "missed, with an error in a change of 0.73 J/m² where at most 0.45 was allowed, and 73% of signs right where 80% were needed", "least_change_taken_as_resolved": "0.8 J/m²"}}, "failed": {"a work of adhesion's change between two substrates": "an error in a change of 0.68 J/m², against a bar of 0.45 and 0.60 for predicting no change"}}, "known_limit": "The work to part is the strained film's, while the metal's surface energy is the unstrained one. The contact angle, the cap on the work of adhesion and any interface energy therefore mix the two, and may be biased where the strain changes the film's area by over 5%, as it does in this cell. The size of that bias wasn't calculated.", "work_of_adhesion_J_per_m2": 0.3, "work_to_part_J_per_m2": 0.3, "work_to_part_before_sides_relax_J_per_m2": 0.52, "work_to_part_by_PET_MAD_J_per_m2": 0.37, "given_back_as_sides_relax_J_per_m2": {"film": 0.08, "ceramic": 0.14}, "contact_angle_degrees": 123, "metal_surface_energy_J_per_m2": 0.66, "ceramic_surface_energy_mean_of_both_faces_J_per_m2": 0.68, "first_layer_above_highest_ceramic_atom_angstrom": 2.17, "first_layer_to_nearest_ceramic_atom": {"Mg–F": {"least_angstrom": 2.12, "mean_angstrom": 2.66, "film_atoms": 9, "film_atoms_near_the_least": 5, "near_means_within_angstrom": 0.35}, "Mg–Y": {"least_angstrom": 3.68, "mean_angstrom": 3.79, "film_atoms": 9, "film_atoms_near_the_least": 8, "near_means_within_angstrom": 0.35}, "Mg–O": {"least_angstrom": 4.08, "mean_angstrom": 4.3, "film_atoms": 9, "film_atoms_near_the_least": 7, "near_means_within_angstrom": 0.35}}, "in_the_top_angstrom_of_a_cell_of_the_bare_face": "1 F", "area_angstrom2": 86.9, "film_principal_strains": [0.0487, 0.0487], "angle_as_laid_between_film_shortest_in_plane_bond_and_face_shortest_repeat_degrees": 19.1, "k_mesh": [3, 3, 1], "electron_barrier_with_HSE06_edges_eV": 1.8, "ceramic_HSE06_gap_on_its_mesh_eV": 6.66, "barrier_range_over_the_middle_atoms_eV": 0.23, "barrier_definition": "The bulk's HSE06 conduction edge, lined up on the electrostatic potential at the slab's middle atoms, less the slab's r²SCAN+rVV10 Fermi level. The range is the span of those atoms' line-ups. That span is between single sites of a thin, relaxed slab, and isn't the mean's error. In 173 test designs the innermost atoms alone moved the mean by at most about 0.25 eV.", "bulk_HSE06_and_r2SCAN_edges_seconds_on_16_CPUs": 13, "crystals": ["YOF is indexed in R-3m, with a = 3.786 Å, c = 18.834 Å, as DFT relaxed it. It started from the Crystallography Open Database's entry 2106385, which PET-MAD relaxed first."], "structure_relaxed_by_PET_MAD": {"cell_angstrom": [[-1.893, 9.836, 0.0], [-7.572, -6.558, 0.0], [0.0, 0.0, 32.323]], "elements": ["F", "F", "F", "F", "F", "F", "F", "Y", "Y", "Y", "Y", "Y", "Y", "Y", "O", "O", "O", "O", "O", "O", "O", "O", "O", "O", "O", "O", "O", "O", "Y", "Y", "Y", "Y", "Y", "Y", "Y", "F", "F", "F", "F", "F", "F", "F", "F", "F", "F", "F", "F", "F", "F", "Y", "Y", "Y", "Y", "Y", "Y", "Y", "O", "O", "O", "O", "O", "O", "O", "O", "O", "O", "O", "O", "O", "O", "Y", "Y", "Y", "Y", "Y", "Y", "Y", "F", "F", "F", "F", "F", "F", "F", "Mg", "Mg", "Mg", "Mg", "Mg", "Mg", "Mg", "Mg", "Mg", "Mg", "Mg", "Mg", "Mg", "Mg", "Mg", "Mg", "Mg", "Mg", "Mg", "Mg", "Mg", "Mg", "Mg", "Mg", "Mg", "Mg", "Mg", "Mg", "Mg", "Mg", "Mg", "Mg", "Mg", "Mg", "Mg", "Mg"], "positions_angstrom": [[-7.573, -0.001, 5.5], [-5.68, 3.278, 5.5], [-3.787, 6.556, 5.5], [-5.68, -3.28, 5.5], [-3.787, -0.001, 5.5], [-1.894, 3.278, 5.5], [-1.894, 9.835, 5.5], [-5.68, 1.092, 6.562], [-3.786, 4.37, 6.562], [-1.894, 7.649, 6.562], [-3.786, -2.187, 6.562], [-1.894, 1.092, 6.562], [-7.572, -2.187, 6.562], [-7.572, 4.37, 6.562], [-3.787, 2.185, 7.126], [-1.894, 5.464, 7.126], [-7.573, 2.185, 7.126], [-1.894, -1.094, 7.126], [-7.573, -4.373, 7.126], [-5.68, -1.094, 7.126], [-5.68, 5.464, 7.126], [-5.679, 1.092, 8.813], [-3.786, 4.371, 8.813], [-1.893, 7.65, 8.813], [-3.786, -2.187, 8.813], [-1.893, 1.092, 8.813], [-7.572, -2.187, 8.813], [-7.572, 4.371, 8.813], [-3.786, 2.185, 9.375], [-1.893, 5.464, 9.375], [-7.572, 2.185, 9.375], [-1.893, -1.094, 9.375], [-7.572, -4.372, 9.375], [-5.679, -1.094, 9.375], [-5.679, 5.464, 9.375], [-7.572, 0.0, 10.426], [-5.679, 3.279, 10.426], [-3.786, 6.558, 10.426], [-5.679, -3.279, 10.426], [-3.786, 0.0, 10.426], [-1.893, 3.279, 10.426], [0.0, 0.0, 10.426], [-3.78, 2.184, 11.853], [-1.901, 5.476, 11.856], [-7.56, 2.179, 11.854], [-1.896, -1.095, 11.86], [-7.59, -4.376, 11.854], [-5.672, -1.098, 11.842], [-5.676, 5.47, 11.837], [-7.562, 0.001, 12.826], [-5.673, 3.272, 12.81], [-3.786, 6.57, 12.834], [-5.696, -3.285, 12.81], [-3.779, -0.024, 12.836], [-1.908, 3.287, 12.826], [-1.89, 9.847, 12.836], [-5.643, 1.066, 13.442], [-3.807, 4.397, 13.436], [-1.882, 7.67, 13.441], [-3.81, -2.214, 13.452], [-1.908, 1.084, 13.459], [-7.579, -2.178, 13.414], [-7.558, 4.373, 13.41], [-7.555, 0.002, 15.164], [-5.693, 3.244, 15.122], [-3.766, 6.613, 15.192], [-5.752, -3.312, 15.167], [-3.763, -0.083, 15.245], [-1.914, 3.314, 15.124], [-1.847, 9.882, 15.183], [-5.64, 1.083, 15.665], [-3.814, 4.376, 15.656], [-1.866, 7.676, 15.661], [-3.839, -2.263, 15.674], [-1.906, 1.117, 15.679], [-7.615, -2.178, 15.643], [-7.519, 4.357, 15.638], [-3.791, 2.205, 16.729], [-1.876, 5.542, 16.947], [-7.432, 2.076, 16.988], [-1.48, -0.94, 17.098], [-7.935, -4.216, 17.078], [-5.809, -1.267, 16.99], [-5.686, 5.437, 16.702], [-13.214, 3.867, 19.36], [-7.91, 8.252, 19.021], [-12.573, 0.32, 19.429], [-10.426, 5.842, 19.036], [-7.424, 4.923, 19.478], [-13.86, 6.945, 19.413], [-10.362, 2.52, 19.05], [-9.012, 11.63, 19.029], [-11.381, 9.016, 19.006], [-7.609, 9.978, 21.668], [-10.006, 7.709, 21.566], [-6.928, 6.72, 21.812], [-12.493, 5.564, 21.777], [-9.471, 4.365, 21.675], [-8.181, 13.153, 21.79], [-11.99, 2.272, 21.765], [-10.765, 10.972, 21.569], [-13.175, 8.79, 21.788], [-13.218, 3.722, 24.26], [-8.17, 8.093, 24.26], [-12.587, 0.443, 24.26], [-10.694, 5.908, 24.26], [-7.539, 4.814, 24.26], [-13.849, 7.0, 24.26], [-10.063, 2.629, 24.26], [-8.801, 11.372, 24.26], [-11.325, 9.186, 24.26], [-7.539, 9.915, 26.823], [-10.063, 7.729, 26.823], [-6.908, 6.636, 26.823], [-12.587, 5.543, 26.823], [-9.432, 4.45, 26.823], [-8.17, 13.194, 26.823], [-11.956, 2.264, 26.823], [-10.694, 11.008, 26.823], [-13.218, 8.822, 26.823]]}, "structure_relaxed_by_DFT": {"cell_angstrom": [[-1.893, 9.836, 0.0], [-7.572, -6.558, 0.0], [0.0, 0.0, 32.323]], "elements": ["F", "F", "F", "F", "F", "F", "F", "Y", "Y", "Y", "Y", "Y", "Y", "Y", "O", "O", "O", "O", "O", "O", "O", "O", "O", "O", "O", "O", "O", "O", "Y", "Y", "Y", "Y", "Y", "Y", "Y", "F", "F", "F", "F", "F", "F", "F", "F", "F", "F", "F", "F", "F", "F", "Y", "Y", "Y", "Y", "Y", "Y", "Y", "O", "O", "O", "O", "O", "O", "O", "O", "O", "O", "O", "O", "O", "O", "Y", "Y", "Y", "Y", "Y", "Y", "Y", "F", "F", "F", "F", "F", "F", "F", "Mg", "Mg", "Mg", "Mg", "Mg", "Mg", "Mg", "Mg", "Mg", "Mg", "Mg", "Mg", "Mg", "Mg", "Mg", "Mg", "Mg", "Mg", "Mg", "Mg", "Mg", "Mg", "Mg", "Mg", "Mg", "Mg", "Mg", "Mg", "Mg", "Mg", "Mg", "Mg", "Mg", "Mg", "Mg", "Mg"], "positions_angstrom": [[-7.573, -0.001, 5.5], [-5.68, 3.278, 5.5], [-3.787, 6.556, 5.5], [-5.68, -3.28, 5.5], [-3.787, -0.001, 5.5], [-1.894, 3.278, 5.5], [-1.894, 9.835, 5.5], [-5.68, 1.092, 6.562], [-3.786, 4.37, 6.562], [-1.894, 7.649, 6.562], [-3.786, -2.187, 6.562], [-1.894, 1.092, 6.562], [-7.572, -2.187, 6.562], [-7.572, 4.37, 6.562], [-3.787, 2.185, 7.126], [-1.894, 5.464, 7.126], [-7.573, 2.185, 7.126], [-1.894, -1.094, 7.126], [-7.573, -4.373, 7.126], [-5.68, -1.094, 7.126], [-5.68, 5.464, 7.126], [-5.679, 1.092, 8.813], [-3.786, 4.371, 8.813], [-1.893, 7.65, 8.813], [-3.786, -2.187, 8.813], [-1.893, 1.092, 8.813], [-7.572, -2.187, 8.813], [-7.572, 4.371, 8.813], [-3.786, 2.185, 9.375], [-1.893, 5.464, 9.375], [-7.572, 2.185, 9.375], [-1.893, -1.094, 9.375], [-7.572, -4.372, 9.375], [-5.679, -1.094, 9.375], [-5.679, 5.464, 9.375], [-7.572, 0.0, 10.426], [-5.679, 3.279, 10.426], [-3.786, 6.558, 10.426], [-5.679, -3.279, 10.426], [-3.786, 0.0, 10.426], [-1.893, 3.279, 10.426], [0.0, 0.0, 10.426], [-3.781, 2.187, 11.8], [-1.904, 5.474, 11.801], [-7.555, 2.178, 11.797], [-1.901, -1.1, 11.809], [-7.585, -4.38, 11.797], [-5.668, -1.1, 11.788], [-5.673, 5.466, 11.782], [-7.559, -0.001, 12.838], [-5.673, 3.266, 12.83], [-3.785, 6.574, 12.857], [-5.696, -3.296, 12.832], [-3.777, -0.037, 12.856], [-1.907, 3.288, 12.83], [-1.88, 9.849, 12.845], [-5.64, 1.06, 13.414], [-3.808, 4.399, 13.415], [-1.876, 7.67, 13.406], [-3.818, -2.228, 13.426], [-1.905, 1.084, 13.418], [-7.574, -2.18, 13.379], [-7.549, 4.37, 13.386], [-7.558, -0.005, 15.09], [-5.7, 3.229, 15.072], [-3.759, 6.636, 15.13], [-5.764, -3.322, 15.121], [-3.755, -0.1, 15.157], [-1.902, 3.319, 15.047], [-1.841, 9.886, 15.097], [-5.636, 1.062, 15.673], [-3.802, 4.375, 15.661], [-1.858, 7.682, 15.664], [-3.847, -2.264, 15.692], [-1.902, 1.107, 15.666], [-7.618, -2.183, 15.646], [-7.519, 4.338, 15.669], [-3.768, 2.192, 16.534], [-1.889, 5.518, 16.786], [-7.487, 2.092, 16.815], [-1.488, -0.884, 16.966], [-7.939, -4.23, 16.944], [-5.778, -1.198, 16.813], [-5.665, 5.43, 16.527], [-13.235, 3.847, 19.326], [-7.952, 8.281, 18.943], [-12.599, 0.381, 19.352], [-10.452, 5.875, 18.985], [-7.455, 4.903, 19.383], [-13.854, 6.973, 19.344], [-10.339, 2.553, 18.994], [-9.006, 11.609, 18.964], [-11.369, 9.047, 18.934], [-7.597, 9.964, 21.669], [-10.032, 7.728, 21.58], [-6.939, 6.712, 21.751], [-12.517, 5.577, 21.742], [-9.475, 4.408, 21.664], [-8.171, 13.17, 21.743], [-11.975, 2.286, 21.741], [-10.752, 11.004, 21.582], [-13.189, 8.828, 21.739], [-13.222, 3.734, 24.177], [-8.174, 8.106, 24.177], [-12.591, 0.455, 24.177], [-10.698, 5.92, 24.177], [-7.543, 4.827, 24.177], [-13.853, 7.013, 24.177], [-10.067, 2.641, 24.177], [-8.805, 11.384, 24.177], [-11.329, 9.199, 24.177], [-7.543, 9.927, 26.74], [-10.067, 7.741, 26.74], [-6.912, 6.648, 26.74], [-12.591, 5.556, 26.74], [-9.436, 4.463, 26.74], [-8.174, 13.206, 26.74], [-11.96, 2.277, 26.74], [-10.698, 11.02, 26.74], [-13.222, 8.834, 26.74]]}, "notes_on_the_results": {"warnings": ["The ceramic's top, from which the height is taken, is at its highest F, and 0.26 Å above the bare face's. Of the atoms in its outer 1 Å, 4 of 7 F have risen by 0.11 to 0.26 Å and 2 of 7 F have sunk by 0.17 to 0.18 Å. The rest have kept their heights within 0.1 Å."]}, "run_times": ["search of a film's placings with PET-MAD (120 atoms): 62 s on 16 vCPUs (AMD EPYC).", "r²SCAN+rVV10 relaxation of a slab, 5 runs (36 to 120 atoms): 40 to 342 s each on 16 vCPUs (AMD EPYC, Intel Xeon).", "r²SCAN+rVV10 levels of a slab (120 atoms): 65 s on 16 vCPUs (AMD EPYC)."]}